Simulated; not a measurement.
{"formula": "V3MnRh4", "space_group": "Pmc2_1", "property": "relaxed structure and formation energy", "method": {"name": "r²SCAN", "program": "dft", "known_error": "On magnetic metals in our tests, it missed measured formation enthalpies by 0.08 eV per atom and volumes by 2% on average. Its competing phases and elements may have used any of our builds. Put on one zero, their energies agreed within 0.13 meV per atom in nine of ten, but about one magnetic run in fifty ended in another state."}, "notes": ["A learned potential took the relaxation's first steps, and DFT finished it. No distortion of lower symmetry was looked for, except any that an order of spins or orbitals brings, so the crystal may be unstable against one.", "The hull is built from a list of measured and predicted phases of these elements, in the same method. Most of those were relaxed by a learned potential and then loosely by DFT, which in a few left the potential's cell as it was.", "In our tests the cohesive energies of 22 transition metals missed by 0.4 eV per atom on average, and a compound carries its elements' errors in proportion.", "The states at the Fermi level are averaged over about 0.1 eV.", "A label such as V1 counts that element's sites, in the structure's order.", "The formation energy is relative to bcc V, antiferromagnetic δ-Mn (lower in r²SCAN than its usual form) and fcc Rh.", "Our list of phases has no other structure of this formula, so none was compared.", "r²SCAN can give a metal moments that are too large, or that the real one lacks, and can choose the wrong order."], "structure": {"cell": {"a": 5.639, "b": 4.414, "c": 8.757}, "sites": [["V", "2a", 0, 0.0589, 0], ["V", "2a", 0, 0.4381, 0.2158], ["V", "2b", 0.5, 0.0624, 0.0031], ["Mn", "2b", 0.5, 0.4335, 0.2116], ["Rh", "4c", 0.2461, 0.0744, 0.7477], ["Rh", "4c", 0.2462, 0.4333, 0.4635]], "relaxed_in": "r²SCAN", "before_relaxation": {"source": "a calculated one from the Alexandria database", "space_group": "Pmma", "cell": {"a": 8.627, "b": 5.494, "c": 4.603}, "sites": [["V", "2a", 0, 0, 0], ["V", "2e", 0.25, 0, 0.3611], ["V", "2f", 0.25, 0.5, 0.3468], ["Mn", "2b", 0, 0.5, 0], ["Rh", "4h", 0, 0.2497, 0.5], ["Rh", "4k", 0.25, 0.2525, 0.8656]]}}, "values": {"formation_energy_eV_per_atom": -0.429, "energy_above_hull_meV_per_atom": 25, "cohesive_energy_eV_per_atom": 5.3, "band_gap_eV": 0.0, "states_at_fermi_level_per_eV_per_atom": 0.64, "unenhanced_sommerfeld_coefficient_mJ_per_K2_per_mol_of_atoms": 1.51, "density_g_per_cm3": 9.44, "volume_Å3_per_atom": 13.62, "magnetic_order": "ferrimagnetic", "kind_of_order_is_decided_in_this_method": true, "net_moment_μB_per_formula_unit": 0.91, "dimensions_of_bonding": 3, "is_polar": true, "nearest_neighbours_Å": {"V–Mn": 2.45, "V–V": 2.52, "V–Rh": 2.58}, "neighbours": {"V1": "6 V (3 at 2.52 to 2.82 and 3 at 3.32 to 3.33 Å) and 8 Rh at 2.60 to 2.66 Å", "V2": "4 V (1 at 2.52, 1 at 3.32 and 2 at 3.33 Å), 8 Rh (4 at 2.58 and 4 at 2.67 Å) and 2 Mn at 2.82 Å", "V3": "1 Mn at 2.45 Å, 8 Rh at 2.64 to 2.67 Å and 2 V at 2.82 Å", "Mn": "3 V (1 at 2.45 and 2 at 2.82 Å) and 8 Rh at 2.62 to 2.68 Å", "Rh1": "6 V at 2.58 to 2.67 Å, 2 Mn at 2.62 and 2.68 Å and 5 Rh at 2.78 to 2.95 Å", "Rh2": "6 V at 2.58 to 2.67 Å, 2 Mn at 2.63 and 2.67 Å and 5 Rh at 2.78 to 2.95 Å"}, "lowest_mixture_of_other_formulas": [{"formula": "VRh", "space_group": "Cmmm", "share_of_atoms": 0.667, "formation_energy_eV_per_atom": -0.442, "structure_is_from": "the Materials Project"}, {"formula": "VMn3Rh4", "space_group": "Cmcm", "share_of_atoms": 0.333, "formation_energy_eV_per_atom": -0.476, "structure_is_from": "our own calculations"}], "energy_above_that_mixture_meV_per_atom": 25}, "notes_on_the_results": {"notes": ["The crystal's relaxation began in space group Pmma with 16 atoms in the primitive cell, and didn't keep that symmetry."]}, "run_times": {"relaxation_and_ground_state": ["The learned potential PET-OMat, first guess at the structure, which DFT may not use (16 atoms): 11 s on 4 vCPUs (AMD EPYC).", "r²SCAN single point (16 atoms, 48 k-points, spin-polarised): 2.0 min on 16 vCPUs (Intel Xeon).", "r²SCAN relaxation, 7 runs (spin-polarised): from 34 s (16 atoms, 180 k-points, 6 steps) to 9.7 min (32 atoms, 96 k-points, 17 steps) on 16 vCPUs, summing to 23 min.", "r²SCAN single point, 57 runs (spin-polarised): from 8 s (16 atoms, 144 k-points, light settings) to 3.6 min (32 atoms, 72 k-points, light settings) on 16 vCPUs, summing to 43 min.", "r²SCAN single point with band energies (16 atoms, 384 k-points, bands at 205 k-points, spin-polarised): 1.8 min on 16 vCPUs (Intel Xeon).", "Together these used 19 vCPU-hours."]}}